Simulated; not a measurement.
{"material": "amorphous Ti₀.₉Er₀.₁O₁.₉₅ on Si", "family": "amorphous insulators on silicon, germanium and other cubic channels", "design": {"channel": "Si", "host": "Ti", "guest": "Er", "share": 0.1, "nitrogen": 0}, "what": "one periodic stack of amorphous Ti₀.₉Er₀.₁O₁.₉₅ and Si(001), with two interfaces", "formula": "Er4Ti35O92Si88", "method": "A stack is periodic, with two abrupt interfaces on Si(001), and has no native oxide, interlayer, hydrogen or fixed charge. The insulator has just enough extra anions to take the electrons of the faces' cut bonds. The insulator was melted and quenched between the faces by the learned potential PET-MAD, with every mass set to 25 u, under restraints that keep the channel whole, its back bonds free of anions, the anions apart and the film unpolarised. Then r²SCAN relaxed it for up to about eight steps at one k-point, with the channel's inner planes held, and lined up the two sides by the potentials at their atoms. The insulator's edges are medians over 6 cells of the glass alone, which PET-MAD quenched and r²SCAN relaxed. They are from PBE0 with 1/ε∞ of exact exchange, in one snapshot of PET-MAD's zero-point and 300 K vibrations. The channel's edges are HSE06's at r²SCAN's lattice, with the valence edge raised as spin–orbit coupling raises r²SCAN's. The code is our DFT code, but for the channel's lattice and spin–orbit shift and the glass's ε∞, which are VASP's.", "check_against_measurements": {"summary": "This method failed its check, against internal photoemission from one group on 12 channels and photoemission from seven groups on silicon. Between channels, a change in the insulator's conduction edge over the channel's valence edge was 0.68 eV off (root mean square), where 0.5 was allowed and predicting no change gives 0.70. A change of insulator was 0.69 eV off for electrons, against 0.64, and 0.87 for holes, against 0.92. Without silica, both were about twice as far off as predicting no change. Against internal photoemission, the conduction edges of insulators other than silica lay 0.5 eV too low on silicon, on average, and 0.5 eV too high on germanium. Barriers for holes were 0.7 eV too high on average, and Al₂O₃'s and HfO₂'s on silicon 0.9 to 2.3 eV too high. Nine of the alloy channels weren't compared, SiGe among them. The channel's gap, which the barrier for electrons subtracts, is unchecked, as are the density, the permittivity and the bonds.", "properties": {}}, "known_limit": "Where our DFT code holds a lanthanide's 4f shell in the core, it uses pslibrary's PAW files with an added f projector. That projector was set by agreement with VASP, so a repeat in VASP isn't wholly independent.", "caveats": ["The potential feels no long-range field, and it sets where the ions near the interface end up, and so the interface's dipole. Melting eight pairs again in r²SCAN moved their mean barriers by up to 0.7 eV, and the standard errors leave that out.", "A stack has a gap if r²SCAN gives it over 0.3 eV at its one k-point. The others are averaged in, and the mean is unsound if they are the majority.", "The learned potential treated Er as Y. DFT has Er with its 4f shell in the core, so the edges leave out any 4f levels.", "By our own rule, a cell is partly crystallised if its cations' strongest Bragg peak is over half a perfect crystal's. Glassy ones have 0.15 to 0.4 of it, and some lie between.", "The hybrid's gaps of these glasses can miss those of real films by about 2 eV either way. Silica's is 9.9 eV against a measured 8.9 (Afanas'ev and Stesmans, 2000)."], "against_photoemission": "This very pair wasn't compared. In the check's TiO₂ on Si, the barrier for holes is 1.13 eV above one group's measured value. This design may miss by another amount.", "this_stack": {"electron_barrier_ev": 0.206, "hole_barrier_ev": 3.545, "r2scan_gap_at_one_k_point_ev": 0.11}, "mean_of_all_stacks": {"electron_barrier_ev": 0.252, "hole_barrier_ev": 3.5, "percent_with_a_gap": 50.0}, "partly_crystallised": false, "strongest_bragg_peak_of_the_cations": 0.277, "mean_atom_of_the_channel_faces": {"bonds_to_insulator_anions": 2.0, "bonds_to_insulator_cations": 0.0, "bonds_along_the_face": 0.0, "share_with_under_four_bonds": 0.0}, "largest_force_left_ev_angstrom": 0.099, "quench_ps": 14.1, "structure_from_learned_potential": {"lattice_angstrom": [[10.88, 0.0, 0.0], [0.0, 10.88, 0.0], [0.0, 0.0, 30.652]], "sites_fractional": [["Si", 0.9944, 0.9804, 0.4415], ["Si", 0.2724, 0.2755, 0.444], ["Si", 0.9732, 0.479, 0.4476], ["Si", 0.2785, 0.7766, 0.4394], ["Si", 0.4817, 0.9839, 0.4458], ["Si", 0.7595, 0.2825, 0.4453], ["Si", 0.4744, 0.4893, 0.446], ["Si", 0.7804, 0.7798, 0.4527], ["Si", 0.1218, 0.3784, 0.4019], ["Si", 0.3781, 0.1283, 0.4006], ["Si", 0.1291, 0.8748, 0.3959], ["Si", 0.3784, 0.6275, 0.3975], ["Si", 0.623, 0.3875, 0.4], ["Si", 0.8741, 0.1308, 0.4035], ["Si", 0.6305, 0.8756, 0.4043], ["Si", 0.8728, 0.6291, 0.404], ["Si", 0.0004, 0.2501, 0.3566], ["Si", 0.2532, 0.0055, 0.3546], ["Si", 0.9993, 0.7462, 0.3556], ["Si", 0.2474, 0.5019, 0.3556], ["Si", 0.5037, 0.2529, 0.3559], ["Si", 0.7508, 0.0026, 0.3576], ["Si", 0.5076, 0.753, 0.3559], ["Si", 0.7512, 0.5072, 0.356], ["Si", 0.125, 0.125, 0.3106], ["Si", 0.375, 0.375, 0.3106], ["Si", 0.125, 0.625, 0.3106], ["Si", 0.375, 0.875, 0.3106], ["Si", 0.625, 0.125, 0.3106], ["Si", 0.875, 0.375, 0.3106], ["Si", 0.625, 0.625, 0.3106], ["Si", 0.875, 0.875, 0.3106], ["Si", 0.0, 0.0, 0.2662], ["Si", 0.25, 0.25, 0.2662], ["Si", 0.0, 0.5, 0.2662], ["Si", 0.25, 0.75, 0.2662], ["Si", 0.5, 0.0, 0.2662], ["Si", 0.75, 0.25, 0.2662], ["Si", 0.5, 0.5, 0.2662], ["Si", 0.75, 0.75, 0.2662], ["Si", 0.125, 0.375, 0.2218], ["Si", 0.375, 0.125, 0.2218], ["Si", 0.125, 0.875, 0.2218], ["Si", 0.375, 0.625, 0.2218], ["Si", 0.625, 0.375, 0.2218], ["Si", 0.875, 0.125, 0.2218], ["Si", 0.625, 0.875, 0.2218], ["Si", 0.875, 0.625, 0.2218], ["Si", 0.0, 0.25, 0.1775], ["Si", 0.25, 0.0, 0.1775], ["Si", 0.0, 0.75, 0.1775], ["Si", 0.25, 0.5, 0.1775], ["Si", 0.5, 0.25, 0.1775], ["Si", 0.75, 0.0, 0.1775], ["Si", 0.5, 0.75, 0.1775], ["Si", 0.75, 0.5, 0.1775], ["Si", 0.125, 0.125, 0.1331], ["Si", 0.375, 0.375, 0.1331], ["Si", 0.125, 0.625, 0.1331], ["Si", 0.375, 0.875, 0.1331], ["Si", 0.625, 0.125, 0.1331], ["Si", 0.875, 0.375, 0.1331], ["Si", 0.625, 0.625, 0.1331], ["Si", 0.875, 0.875, 0.1331], ["Si", 0.0002, 0.0041, 0.0891], ["Si", 0.2433, 0.2505, 0.0902], ["Si", 0.9989, 0.5047, 0.0886], ["Si", 0.2515, 0.7446, 0.089], ["Si", 0.5012, 0.9986, 0.088], ["Si", 0.7493, 0.248, 0.0878], ["Si", 0.5024, 0.4998, 0.0874], ["Si", 0.7475, 0.749, 0.0871], ["Si", 0.1219, 0.3769, 0.0455], ["Si", 0.3608, 0.1182, 0.0478], ["Si", 0.1231, 0.8716, 0.0482], ["Si", 0.3757, 0.623, 0.0425], ["Si", 0.6228, 0.3692, 0.0424], ["Si", 0.8787, 0.1277, 0.0426], ["Si", 0.6213, 0.8713, 0.0411], ["Si", 0.8757, 0.626, 0.0421], ["Si", 0.9799, 0.2802, 0.9988], ["Si", 0.2607, 0.9702, 0.002], ["Si", 0.9842, 0.7782, 0.0007], ["Si", 0.2696, 0.4725, 0.0013], ["Si", 0.4639, 0.258, 0.0049], ["Si", 0.773, 0.9794, 0.001], ["Si", 0.4729, 0.7664, 0.995], ["Si", 0.7667, 0.4809, 0.9994], ["Ti", 0.2218, 0.468, 0.8299], ["O", 0.8212, 0.9792, 0.6051], ["Ti", 0.2734, 0.7643, 0.8303], ["O", 0.5173, 0.705, 0.9495], ["Ti", 0.6278, 0.6231, 0.9106], ["O", 0.9148, 0.497, 0.8058], ["O", 0.1805, 0.0174, 0.9605], ["O", 0.0689, 0.7631, 0.5586], ["O", 0.7389, 0.354, 0.7226], ["O", 0.0773, 0.0107, 0.4844], ["O", 0.0395, 0.143, 0.5601], ["Ti", 0.4505, 0.2601, 0.7852], ["O", 0.3326, 0.9987, 0.7127], ["Ti", 0.4735, 0.2765, 0.6211], ["O", 0.3606, 0.3746, 0.8261], ["O", 0.224, 0.7112, 0.483], ["O", 0.3236, 0.66, 0.6324], ["O", 0.3389, 0.6039, 0.8005], ["Ti", 0.9481, 0.4965, 0.617], ["O", 0.7013, 0.0388, 0.8691], ["O", 0.5903, 0.3567, 0.816], ["Ti", 0.6852, 0.1954, 0.7055], ["O", 0.8332, 0.105, 0.7145], ["O", 0.1075, 0.3892, 0.6203], ["Ti", 0.8431, 0.1315, 0.8572], ["O", 0.425, 0.8673, 0.8228], ["Er", 0.4837, 0.9671, 0.7571], ["O", 0.371, 0.367, 0.9878], ["O", 0.5691, 0.3243, 0.6693], ["O", 0.5413, 0.2481, 0.5685], ["O", 0.5309, 0.5178, 0.8765], ["O", 0.9872, 0.9412, 0.7957], ["O", 0.5639, 0.5977, 0.6662], ["O", 0.2413, 0.484, 0.6936], ["O", 0.8712, 0.378, 0.9849], ["O", 0.7063, 0.5862, 0.7319], ["O", 0.3292, 0.266, 0.7466], ["O", 0.2218, 0.2242, 0.4905], ["O", 0.3743, 0.3794, 0.4564], ["Ti", 0.1281, 0.775, 0.6165], ["O", 0.6416, 0.0962, 0.6573], ["O", 0.2917, 0.0212, 0.5494], ["O", 0.4875, 0.868, 0.6425], ["O", 0.6548, 0.8927, 0.7955], ["Ti", 0.9576, 0.0738, 0.7598], ["O", 0.565, 0.9957, 0.577], ["O", 0.7581, 0.5193, 0.8779], ["O", 0.0651, 0.7426, 0.958], ["O", 0.0056, 0.9357, 0.7157], ["Ti", 0.3427, 0.0196, 0.8594], ["O", 0.5535, 0.7929, 0.7249], ["O", 0.3674, 0.8728, 0.9857], ["O", 0.8705, 0.3755, 0.4618], ["Ti", 0.894, 0.9618, 0.6669], ["O", 0.701, 0.5495, 0.9593], ["O", 0.2134, 0.6321, 0.8679], ["O", 0.4949, 0.4509, 0.7515], ["O", 0.3845, 0.1343, 0.6328], ["Ti", 0.6779, 0.7364, 0.7604], ["O", 0.6105, 0.5252, 0.5853], ["O", 0.9791, 0.0792, 0.8866], ["O", 0.2066, 0.5234, 0.957], ["O", 0.2376, 0.9133, 0.6279], ["Ti", 0.8931, 0.1485, 0.5874], ["Ti", 0.5945, 0.1057, 0.9232], ["Er", 0.4391, 0.5876, 0.5555], ["Er", 0.8964, 0.5158, 0.7352], ["O", 0.8292, 0.3007, 0.8668], ["O", 0.3726, 0.4095, 0.6132], ["O", 0.6697, 0.2427, 0.4847], ["Ti", 0.1188, 0.6223, 0.9207], ["O", 0.3279, 0.7121, 0.7155], ["O", 0.2286, 0.8949, 0.8652], ["Ti", 0.7034, 0.6058, 0.6198], ["O", 0.027, 0.5377, 0.4929], ["O", 0.9919, 0.8361, 0.6368], ["O", 0.3751, 0.881, 0.4566], ["O", 0.0845, 0.609, 0.6306], ["O", 0.5697, 0.1605, 0.748], ["O", 0.4949, 0.1601, 0.9665], ["O", 0.5041, 0.5541, 0.4912], ["O", 0.1648, 0.4507, 0.7725], ["Ti", 0.6021, 0.8983, 0.8516], ["Ti", 0.6161, 0.1428, 0.5298], ["O", 0.8912, 0.8829, 0.4594], ["O", 0.167, 0.7674, 0.7867], ["Ti", 0.2411, 0.5068, 0.634], ["Ti", 0.1345, 0.6347, 0.5232], ["Ti", 0.4489, 0.7247, 0.6737], ["O", 0.5328, 0.0394, 0.491], ["O", 0.864, 0.5946, 0.5809], ["Ti", 0.2702, 0.0532, 0.6648], ["O", 0.8355, 0.5274, 0.6587], ["O", 0.8959, 0.3113, 0.6131], ["Ti", 0.1143, 0.1177, 0.919], ["O", 0.6584, 0.7717, 0.8817], ["O", 0.4062, 0.7874, 0.559], ["O", 0.8565, 0.7429, 0.7618], ["O", 0.6173, 0.261, 0.9056], ["O", 0.9763, 0.1086, 0.6434], ["O", 0.6964, 0.7665, 0.605], ["O", 0.4839, 0.9947, 0.893], ["Ti", 0.1678, 0.3014, 0.7351], ["O", 0.7536, 0.8892, 0.6785], ["O", 0.0519, 0.2371, 0.9548], ["O", 0.0975, 0.3976, 0.8579], ["Ti", 0.1653, 0.0982, 0.5235], ["Ti", 0.6611, 0.382, 0.8684], ["Ti", 0.9254, 0.452, 0.8596], ["Ti", 0.4917, 0.5212, 0.81], ["Ti", 0.0348, 0.2691, 0.6541], ["O", 0.8771, 0.8774, 0.9867], ["Ti", 0.4027, 0.9285, 0.5832], ["O", 0.7538, 0.747, 0.5028], ["O", 0.7159, 0.0425, 0.9576], ["O", 0.8534, 0.1411, 0.8003], ["Ti", 0.0078, 0.8118, 0.7583], ["O", 0.2339, 0.5523, 0.5576], ["O", 0.7762, 0.1309, 0.5463], ["Er", 0.8524, 0.7983, 0.561], ["O", 0.9803, 0.5601, 0.9043], ["O", 0.1772, 0.1987, 0.6804], ["O", 0.4116, 0.1103, 0.8113], ["O", 0.0874, 0.1834, 0.7641], ["Ti", 0.6067, 0.4613, 0.7083], ["O", 0.0104, 0.356, 0.704], ["O", 0.0625, 0.6501, 0.7272], ["O", 0.2501, 0.1398, 0.8848], ["Ti", 0.2195, 0.6045, 0.7389], ["O", 0.5934, 0.6469, 0.8026], ["Ti", 0.6488, 0.9459, 0.6294]]}, "structure_after_r2scan": {"lattice_angstrom": [[10.88, 0.0, 0.0], [0.0, 10.88, 0.0], [0.0, 0.0, 30.652]], "sites_fractional": [["Si", 0.9931, 0.9822, 0.4406], ["Si", 0.2723, 0.277, 0.4434], ["Si", 0.975, 0.4791, 0.4463], ["Si", 0.2785, 0.7779, 0.4379], ["Si", 0.4815, 0.9843, 0.444], ["Si", 0.7608, 0.2847, 0.4436], ["Si", 0.474, 0.4906, 0.4445], ["Si", 0.7805, 0.78, 0.4511], ["Si", 0.1222, 0.3782, 0.4014], ["Si", 0.3771, 0.1295, 0.4005], ["Si", 0.1281, 0.8764, 0.3958], ["Si", 0.3772, 0.6278, 0.3967], ["Si", 0.6225, 0.3884, 0.3994], ["Si", 0.8734, 0.1316, 0.4033], ["Si", 0.6307, 0.8755, 0.4038], ["Si", 0.8734, 0.6296, 0.4038], ["Si", 0.0004, 0.25, 0.3562], ["Si", 0.2535, 0.0056, 0.3543], ["Si", 0.9995, 0.7467, 0.3553], ["Si", 0.2473, 0.5015, 0.355], ["Si", 0.5035, 0.2531, 0.3556], ["Si", 0.7511, 0.0024, 0.3571], ["Si", 0.5073, 0.753, 0.3554], ["Si", 0.7518, 0.507, 0.3555], ["Si", 0.125, 0.125, 0.3106], ["Si", 0.375, 0.375, 0.3106], ["Si", 0.125, 0.625, 0.3106], ["Si", 0.375, 0.875, 0.3106], ["Si", 0.625, 0.125, 0.3106], ["Si", 0.875, 0.375, 0.3106], ["Si", 0.625, 0.625, 0.3106], ["Si", 0.875, 0.875, 0.3106], ["Si", 0.0, 0.0, 0.2662], ["Si", 0.25, 0.25, 0.2662], ["Si", 0.0, 0.5, 0.2662], ["Si", 0.25, 0.75, 0.2662], ["Si", 0.5, 0.0, 0.2662], ["Si", 0.75, 0.25, 0.2662], ["Si", 0.5, 0.5, 0.2662], ["Si", 0.75, 0.75, 0.2662], ["Si", 0.125, 0.375, 0.2218], ["Si", 0.375, 0.125, 0.2218], ["Si", 0.125, 0.875, 0.2218], ["Si", 0.375, 0.625, 0.2218], ["Si", 0.625, 0.375, 0.2218], ["Si", 0.875, 0.125, 0.2218], ["Si", 0.625, 0.875, 0.2218], ["Si", 0.875, 0.625, 0.2218], ["Si", 0.0, 0.25, 0.1775], ["Si", 0.25, 0.0, 0.1775], ["Si", 0.0, 0.75, 0.1775], ["Si", 0.25, 0.5, 0.1775], ["Si", 0.5, 0.25, 0.1775], ["Si", 0.75, 0.0, 0.1775], ["Si", 0.5, 0.75, 0.1775], ["Si", 0.75, 0.5, 0.1775], ["Si", 0.125, 0.125, 0.1331], ["Si", 0.375, 0.375, 0.1331], ["Si", 0.125, 0.625, 0.1331], ["Si", 0.375, 0.875, 0.1331], ["Si", 0.625, 0.125, 0.1331], ["Si", 0.875, 0.375, 0.1331], ["Si", 0.625, 0.625, 0.1331], ["Si", 0.875, 0.875, 0.1331], ["Si", 0.0011, 0.0028, 0.0888], ["Si", 0.2478, 0.2467, 0.0889], ["Si", 1.0, 0.5031, 0.0884], ["Si", 0.2512, 0.745, 0.0892], ["Si", 0.5012, 0.9982, 0.0874], ["Si", 0.75, 0.247, 0.0875], ["Si", 0.5026, 0.499, 0.0873], ["Si", 0.7498, 0.7454, 0.0873], ["Si", 0.1237, 0.3748, 0.0456], ["Si", 0.3666, 0.1174, 0.0436], ["Si", 0.1242, 0.8707, 0.0473], ["Si", 0.3731, 0.6214, 0.0427], ["Si", 0.6237, 0.3686, 0.0418], ["Si", 0.8781, 0.1244, 0.0418], ["Si", 0.6206, 0.8653, 0.0422], ["Si", 0.8769, 0.623, 0.0408], ["Si", 0.9833, 0.2768, 0.9994], ["Si", 0.2625, 0.9659, 0.0005], ["Si", 0.9857, 0.7756, 0.9999], ["Si", 0.2681, 0.4726, 0.0008], ["Si", 0.4682, 0.2631, 0.0012], ["Si", 0.7721, 0.9703, 0.0028], ["Si", 0.4723, 0.7618, 0.9959], ["Si", 0.7704, 0.4741, 0.9989], ["Ti", 0.2225, 0.4625, 0.8278], ["O", 0.8181, 0.9751, 0.6024], ["Ti", 0.2747, 0.7568, 0.8272], ["O", 0.5181, 0.6945, 0.9509], ["Ti", 0.6225, 0.612, 0.9116], ["O", 0.9316, 0.5204, 0.802], ["O", 0.1811, 0.0111, 0.958], ["O", 0.065, 0.7614, 0.5557], ["O", 0.745, 0.3424, 0.7197], ["O", 0.0742, 0.014, 0.4842], ["O", 0.0382, 0.1403, 0.5628], ["Ti", 0.4485, 0.2504, 0.783], ["O", 0.3336, 0.987, 0.7138], ["Ti", 0.4763, 0.2564, 0.6223], ["O", 0.3598, 0.3651, 0.8236], ["O", 0.2267, 0.7102, 0.4821], ["O", 0.3622, 0.6327, 0.6285], ["O", 0.3416, 0.5937, 0.7979], ["Ti", 0.9536, 0.4958, 0.6157], ["O", 0.7012, 0.013, 0.8704], ["O", 0.5919, 0.3443, 0.8161], ["Ti", 0.6845, 0.1857, 0.7045], ["O", 0.826, 0.0901, 0.7172], ["O", 0.109, 0.3885, 0.6184], ["Ti", 0.8259, 0.1375, 0.8623], ["O", 0.4246, 0.8569, 0.8202], ["Er", 0.4863, 0.9551, 0.7575], ["O", 0.3719, 0.3711, 0.986], ["O", 0.5673, 0.3163, 0.6696], ["O", 0.545, 0.2421, 0.5693], ["O", 0.5336, 0.5015, 0.8766], ["O", 0.9935, 0.9266, 0.7942], ["O", 0.5826, 0.5895, 0.6668], ["O", 0.245, 0.4828, 0.69], ["O", 0.8751, 0.3727, 0.9832], ["O", 0.7122, 0.5707, 0.735], ["O", 0.3248, 0.2541, 0.7452], ["O", 0.2194, 0.2266, 0.4903], ["O", 0.3748, 0.3805, 0.4559], ["Ti", 0.1163, 0.7765, 0.614], ["O", 0.6477, 0.0968, 0.6533], ["O", 0.2865, 0.0237, 0.5499], ["O", 0.4901, 0.8616, 0.6413], ["O", 0.6546, 0.8807, 0.795], ["Ti", 0.9476, 0.0619, 0.7632], ["O", 0.5614, 0.9923, 0.5755], ["O", 0.7605, 0.519, 0.8726], ["O", 0.0659, 0.7429, 0.9561], ["O", 0.0034, 0.9293, 0.7134], ["Ti", 0.3377, 0.0142, 0.8579], ["O", 0.5592, 0.7833, 0.7247], ["O", 0.3694, 0.869, 0.9831], ["O", 0.8714, 0.3767, 0.461], ["Ti", 0.887, 0.9599, 0.6666], ["O", 0.7045, 0.5307, 0.9555], ["O", 0.2141, 0.6273, 0.8653], ["O", 0.4985, 0.4373, 0.7509], ["O", 0.3869, 0.1108, 0.6329], ["Ti", 0.6799, 0.7266, 0.7605], ["O", 0.61, 0.5269, 0.5833], ["O", 0.9635, 0.0877, 0.8902], ["O", 0.2065, 0.5229, 0.9556], ["O", 0.2347, 0.9027, 0.6287], ["Ti", 0.8872, 0.1486, 0.5863], ["Ti", 0.5983, 0.0917, 0.9215], ["Er", 0.4456, 0.6005, 0.5526], ["Er", 0.9027, 0.5161, 0.7324], ["O", 0.8421, 0.3125, 0.8533], ["O", 0.3649, 0.3771, 0.615], ["O", 0.6695, 0.2479, 0.4837], ["Ti", 0.1205, 0.6225, 0.9195], ["O", 0.3327, 0.703, 0.7104], ["O", 0.2256, 0.888, 0.8609], ["Ti", 0.7074, 0.6022, 0.6177], ["O", 0.033, 0.535, 0.492], ["O", 0.9788, 0.8323, 0.6339], ["O", 0.375, 0.8819, 0.4556], ["O", 0.096, 0.6109, 0.6276], ["O", 0.5663, 0.1477, 0.7456], ["O", 0.506, 0.188, 0.9566], ["O", 0.5043, 0.5587, 0.4894], ["O", 0.1678, 0.4425, 0.7692], ["Ti", 0.5997, 0.8858, 0.8515], ["Ti", 0.617, 0.1449, 0.527], ["O", 0.8909, 0.8837, 0.4581], ["O", 0.1743, 0.7585, 0.7816], ["Ti", 0.2521, 0.4976, 0.6303], ["Ti", 0.14, 0.632, 0.5221], ["Ti", 0.4598, 0.7143, 0.6713], ["O", 0.5341, 0.0404, 0.4894], ["O", 0.8671, 0.5937, 0.5796], ["Ti", 0.269, 0.0406, 0.6664], ["O", 0.8447, 0.5288, 0.658], ["O", 0.8978, 0.3156, 0.6101], ["Ti", 0.1105, 0.1155, 0.9192], ["O", 0.6515, 0.7572, 0.8809], ["O", 0.4014, 0.793, 0.5572], ["O", 0.8575, 0.74, 0.7552], ["O", 0.6795, 0.2269, 0.8973], ["O", 0.956, 0.1136, 0.6448], ["O", 0.6962, 0.7625, 0.6021], ["O", 0.4789, 0.9885, 0.8915], ["Ti", 0.1616, 0.2901, 0.7351], ["O", 0.7475, 0.8852, 0.676], ["O", 0.061, 0.2373, 0.9553], ["O", 0.0975, 0.3951, 0.8544], ["Ti", 0.1615, 0.1016, 0.5233], ["Ti", 0.674, 0.3756, 0.8661], ["Ti", 0.9281, 0.4639, 0.8548], ["Ti", 0.4929, 0.5084, 0.8097], ["Ti", 0.0363, 0.2665, 0.6519], ["O", 0.878, 0.8741, 0.9853], ["Ti", 0.3983, 0.9316, 0.5834], ["O", 0.7545, 0.7478, 0.5017], ["O", 0.7019, 0.0233, 0.9593], ["O", 0.8423, 0.1153, 0.805], ["Ti", 0.0111, 0.8032, 0.7543], ["O", 0.2459, 0.5532, 0.5567], ["O", 0.778, 0.1263, 0.543], ["Er", 0.8516, 0.7942, 0.559], ["O", 0.9822, 0.56, 0.9028], ["O", 0.1738, 0.1877, 0.6787], ["O", 0.4111, 0.0995, 0.8094], ["O", 0.0756, 0.1766, 0.7638], ["Ti", 0.6126, 0.4514, 0.708], ["O", 0.0141, 0.3535, 0.7018], ["O", 0.0659, 0.6439, 0.7231], ["O", 0.2427, 0.1329, 0.8819], ["Ti", 0.2237, 0.5975, 0.7358], ["O", 0.5926, 0.6347, 0.8022], ["Ti", 0.6487, 0.9419, 0.6257]]}, "definitions": "The barrier for holes is the channel's valence edge less the insulator's, and that for electrons is the insulator's conduction edge less the channel's. By our own rule, the glass's valence edge passes over one filled level for every 20 anions, which in oxides usually puts it 0.2 to 0.7 eV under the highest, and with nitrogen can put it further. Its conduction edge passes over up to as many empty levels that are spread over fewer than ten atoms.", "run_times": ["r²SCAN and HSE06 on the channel's crystal in our DFT code (8 atoms): 26 s on 16 vCPUs (Intel Xeon).", "melt, quench and vibrations of the glass with PET-MAD, 6 runs (106 atoms): 1,819 to 2,659 s each on 4 vCPUs (AMD EPYC).", "r²SCAN relaxation of the glass in our DFT code, 6 runs (106 atoms): 191 to 647 s each on 16 vCPUs (AMD EPYC, Intel Xeon).", "levels of the glass in our DFT code, once with HSE06 and twice with dielectric-dependent PBE0, 6 runs (106 atoms): 309 to 798 s each on 16 vCPUs (AMD EPYC, Intel Xeon).", "melt and quench of the insulator on the channel with PET-MAD, 10 runs (219 atoms): 946 to 1,199 s each on 16 vCPUs (AMD EPYC).", "r²SCAN relaxation of the stack in our DFT code, 10 runs (219 atoms): 177 to 319 s each on 16 vCPUs (AMD EPYC, Intel Xeon)."]}